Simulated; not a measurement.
{"formula": "Cr2FeNi", "space_group": "Cmm2", "property": "relaxed structure and formation energy", "method": {"name": "r²SCAN", "program": "dft", "known_error": "On magnetic metals in our tests, it missed measured formation enthalpies by 0.08 eV per atom and volumes by 2% on average. Its competing phases and elements may have used any of our builds. Put on one zero, their energies agreed within 0.13 meV per atom in nine of ten, but about one magnetic run in fifty ended in another state."}, "notes": ["A learned potential took the relaxation's first steps, and DFT finished it. No distortion of lower symmetry was looked for, except any that an order of spins or orbitals brings, so the crystal may be unstable against one.", "The hull is built from a list of measured and predicted phases of these elements, in the same method. Most of those were relaxed by a learned potential and then loosely by DFT, which in a few left the potential's cell as it was.", "In our tests the cohesive energies of 22 transition metals missed by 0.4 eV per atom on average, and a compound carries its elements' errors in proportion.", "The states at the Fermi level are averaged over about 0.1 eV.", "A label such as Cr1 counts that element's sites, in the structure's order.", "The formation energy is relative to antiferromagnetic bcc Cr, ferromagnetic bcc Fe and ferromagnetic fcc Ni.", "Our list of phases has no other structure of this formula, so none was compared.", "r²SCAN puts the magnetic metals Cr, Fe and Co too low in energy beside many of their compounds, so one that has been made can seem unstable, most of all where that element is among its competing phases. In our tests, the formation energies of CoSb, Co₂P, Zr₂Co, HfCo₂, FeGe, FeSi and Cr₃Si lay about 0.1 to 0.2 eV per atom above measured ones, but those of Pt's alloys with Cr or Fe (CrPt₃, FePt, FePt₃ and Fe₃Pt) lay about as far below.", "r²SCAN can give a metal moments that are too large, or that the real one lacks, and can choose the wrong order."], "caution": "Some of these results are doubtful; see the notes after them.", "values": {"formation_energy_eV_per_atom": 0.103, "energy_above_hull_meV_per_atom": 155, "cohesive_energy_eV_per_atom": 3.97, "band_gap_eV": 0.0, "states_at_fermi_level_per_eV_per_atom": 0.77, "unenhanced_sommerfeld_coefficient_mJ_per_K2_per_mol_of_atoms": 1.83, "density_g_per_cm3": 7.51, "volume_Å3_per_atom": 12.08, "magnetic_order": "ferrimagnetic", "kind_of_order_is_decided_in_this_method": true, "net_moment_μB_per_formula_unit": 3.22, "dimensions_of_bonding": 3, "is_polar": true, "nearest_neighbours_Å": {"Fe–Ni": 2.41, "Cr–Cr": 2.49, "Cr–Ni": 2.49}, "neighbours": {"Cr1": "4 Ni (2 at 2.49 and 2 at 2.79 Å) and 10 Cr at 2.49 to 3.05 Å", "Cr2": "10 Cr at 2.49 to 3.05 Å and 4 Fe (2 at 2.60 and 2 at 2.88 Å)", "Fe": "4 Ni (2 at 2.41 and 2 at 2.71 Å), 4 Fe at 2.49 Å and 4 Cr (2 at 2.60 and 2 at 2.88 Å)", "Ni": "4 Fe (2 at 2.41 and 2 at 2.71 Å), 4 Cr (2 at 2.49 and 2 at 2.79 Å) and 4 Ni at 2.49 Å"}, "lowest_mixture_of_other_formulas": [{"formula": "FeNi", "space_group": "P4/mmm", "share_of_atoms": 0.5, "formation_energy_eV_per_atom": -0.105, "structure_is_from": "the Materials Project"}, {"formula": "Cr", "share_of_atoms": 0.5}], "energy_above_that_mixture_meV_per_atom": 155}, "structure": {"cell": {"a": 3.048, "b": 3.944, "c": 8.037}, "sites": [["Cr", "2a", 0, 0, 0], ["Cr", "2b", 0, 0.5, 0.2617], ["Fe", "2a", 0, 0, 0.5233], ["Ni", "2b", 0, 0.5, 0.755]], "relaxed_in": "r²SCAN", "before_relaxation": {"source": "a calculated one from the Alexandria database", "space_group": "Cmm2", "cell": {"a": 2.962, "b": 3.863, "c": 7.904}, "sites": [["Cr", "2a", 0, 0, 0], ["Cr", "2b", 0, 0.5, 0.2543], ["Fe", "2a", 0, 0, 0.5061], ["Ni", "2b", 0, 0.5, 0.7539]]}}, "notes_on_the_results": {"notes": ["In its magnetic order, a distortion shifts atoms by up to 0.04 Å, which is averaged out in the structure that is given."]}, "run_times": {"relaxation_and_ground_state": ["The learned potential PET-OMat, first guess at the structure, which DFT may not use (4 atoms): 8 s on 4 vCPUs (AMD EPYC).", "r²SCAN single point, 28 runs: from 9 s (4 atoms, 192 k-points, spin-polarised) to 70 s (8 atoms, 480 k-points, spin-polarised, light settings) on 4 vCPUs (Intel Xeon), summing to 16 min.", "r²SCAN single point, 6 runs (spin-polarised): from 22 s (8 atoms, 864 k-points) to 40 s (8 atoms, 512 k-points, light settings) on 16 vCPUs (Intel Xeon), summing to 3.3 min.", "r²SCAN relaxation, 9 runs (spin-polarised): from 17 s (4 atoms, 1,024 k-points, 6 steps) to 70 s (4 atoms, 4,608 k-points, 6 steps) on 16 vCPUs (Intel Xeon), summing to 5.7 min.", "r²SCAN single point, 10 runs (spin-polarised): from 23 s (4 atoms, 243 k-points) to 9.5 min (4 atoms, 1,024 k-points, light settings) on 4 vCPUs (Intel Xeon), summing to 23 min.", "r²SCAN single point, 8 runs (spin-polarised): from 17 s (4 atoms, 1,024 k-points, light settings) to 4.0 min (8 atoms, 1,024 k-points) on 4 vCPUs (Intel Xeon), summing to 14 min.", "r²SCAN relaxation, 3 runs (spin-polarised): from 51 s (4 atoms, 800 k-points, 7 steps) to 4.5 min (8 atoms, 480 k-points, 10 steps) on 4 vCPUs (Intel Xeon), summing to 8.3 min.", "r²SCAN relaxation (8 atoms, 400 k-points, spin-polarised, 18 steps): 13 min on 16 vCPUs (Intel Xeon).", "r²SCAN single point with band energies (8 atoms, 1,024 k-points, bands at 370 k-points, spin-polarised): 2.3 min on 4 vCPUs (Intel Xeon).", "Together these used 10 vCPU-hours."]}}